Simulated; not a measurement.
{"material": "amorphous Si₇₂Al₂₈ oxynitride with 37% N", "family": "silicate glasses and oxynitrides", "design": {"base": "Si", "second": "Al", "second_percent": 28, "third": null, "third_percent": 0, "fourth": null, "fourth_percent": 0, "nitrogen": 37}, "nominal_atomic_percent": {"Al": 10.9, "N": 22.6, "O": 38.48, "Si": 28.02}, "method": "One cell of this glass, which learned potentials quenched from the melt and DFT then relaxed. One cell's values scatter about the glass's. Springs kept the hot anions from pairing. So fast a quench leaves more disorder than a real glass has, and the composition may really crystallise or unmix. VASP then calculated the cells in r²SCAN+rVV10 at one k-point, without spin. A learned potential proposes how the ions follow a strain or a field, and directions in which it slides are pinned. That can leave one cell's modulus a fifth too high. The moduli are Voigt's averages, an upper bound. Neighbours are counted within 1.32 times the cation's usual distance to its three nearest anions, and their means are over the cations. The mean bond length averages each kind of bond's median. The formation energy is from the elements' crystals and molecules, with no correction. The electrons' responses are plain r²SCAN's. The spectrum is of independent electrons on a finer mesh, with the empty bands raised by HSE06's shift. Tauc's line is fitted where α is 30,000 to 200,000 per cm, and no gap is given where it ends well below the cells' lowest transitions. The index is at 633 nm, from ε∞ in a finite field, with that spectrum's dispersion.", "check_against_measurements": {"summary": "Against measurements on dense films and bulk glasses of oxides and oxynitrides, this method's mean error, and its root-mean-square error in a change, were: density 1% low and 5% (45 cases); Young's modulus 18% low and 21% (29 cases); index 1% high and 3% (34 cases); dielectric constant κ 3% low and 37% (76 cases); Tauc gap 13% low and 23% (31 cases, and 1 with no value). Over amorphous materials of all sorts, they were 1% high and 2% for 50 bond lengths, and 1% high and 13% for 53 coordination numbers. No formation energy or thermal conductivity was compared.", "properties": {"density": {"bar": "met", "least_change_taken_as_resolved": "12%"}, "Young's modulus": {"bar": "missed, with an error in a change of 21% (23% among films), against a bar of 11% and 64% for predicting no change", "least_change_taken_as_resolved": "26%"}, "refractive index": {"bar": "missed, with an error in a change of 4.1% among films, against a bar of 3.5% and 19% for predicting no change", "least_change_taken_as_resolved": "7%"}, "dielectric constant κ": {"bar": "missed, with an error in a change of 37% (45% among films), against a bar of 15% and 90% for predicting no change", "least_change_taken_as_resolved": "45%"}, "Tauc gap": {"bar": "missed, with an error in a change of 23%, against a bar of 9% and 39% for predicting no change", "least_change_taken_as_resolved": "26%"}, "mean bond length": {"bar": "missed, with an error in a change of 2.7% among films, against a bar of 2% and 22% for predicting no change", "least_change_taken_as_resolved": "4%"}, "mean coordination number": {"bar": "missed, with an error in a change of 13% (15% among films), against a bar of 10% and 69% for predicting no change", "least_change_taken_as_resolved": "17%"}}}, "atoms_in_the_cell": {"Al": 11, "N": 23, "O": 38, "Si": 28}, "density_g_per_cm3": 2.769, "youngs_modulus_gpa": 139.115, "mean_coordination": 4.026, "mean_bond_length_angstrom": 1.717, "formation_energy_ev_per_atom": -2.211, "static_dielectric_constant": 7.039, "refractive_index": 1.73, "tauc_gap_ev": 5.721, "bulk_modulus_gpa": 102.501, "shear_modulus_gpa": 54.607, "electronic_dielectric_constant": 2.938, "hse06_gap_between_levels_at_gamma_ev": 4.792, "failures": [], "structure_from_the_learned_potential": {"cubic_cell_side_angstrom": 10.653, "positions_angstrom": {"Al": [[7.232, 6.595, 9.958], [1.647, 8.013, 5.735], [9.768, 6.8, 0.308], [6.389, 8.971, 5.949], [7.176, 4.784, 1.599], [1.446, 4.673, 9.865], [5.747, 9.629, 8.908], [4.274, 7.597, 10.221], [2.08, 3.019, 3.116], [9.015, 10.466, 4.457], [2.653, 8.262, 2.439]], "N": [[5.573, 10.204, 4.775], [5.821, 0.509, 9.92], [3.146, 0.739, 5.998], [4.888, 9.424, 7.172], [1.558, 6.825, 2.561], [3.848, 7.012, 8.543], [7.327, 3.614, 6.693], [3.885, 3.369, 2.533], [9.827, 9.579, 7.966], [8.249, 5.572, 4.911], [5.396, 9.798, 1.861], [2.885, 6.5, 6.003], [9.684, 3.255, 4.587], [10.001, 0.722, 5.722], [1.932, 8.765, 7.415], [1.216, 2.741, 6.618], [0.193, 6.936, 5.054], [2.844, 4.798, 0.42], [6.014, 7.667, 0.095], [7.66, 9.709, 1.001], [6.111, 2.915, 8.743], [1.366, 1.654, 4.121], [0.697, 6.121, 10.638]], "O": [[6.862, 5.624, 8.623], [0.293, 3.644, 9.065], [4.146, 2.486, 0.03], [4.679, 4.778, 7.403], [8.516, 0.932, 3.211], [10.007, 5.389, 2.877], [4.188, 4.185, 4.993], [7.063, 7.484, 2.735], [1.278, 0.631, 8.134], [0.588, 3.257, 2.163], [3.16, 7.423, 0.865], [7.195, 8.831, 8.149], [6.356, 7.378, 5.269], [1.71, 9.444, 4.659], [3.964, 8.45, 3.507], [8.043, 9.861, 5.901], [10.075, 8.397, 1.075], [8.407, 3.459, 2.137], [3.598, 1.807, 8.334], [2.078, 4.934, 8.077], [1.697, 4.738, 4.16], [5.663, 4.505, 0.825], [5.85, 1.206, 6.76], [10.231, 4.977, 6.823], [8.205, 5.854, 0.668], [6.548, 1.683, 1.696], [8.906, 7.254, 6.941], [10.213, 0.101, 1.171], [3.951, 5.925, 3.415], [8.231, 1.176, 7.814], [3.487, 0.377, 3.365], [6.319, 5.154, 3.248], [4.006, 9.238, 9.483], [7.034, 2.916, 4.183], [8.822, 7.411, 9.538], [1.864, 9.617, 1.724], [1.039, 9.385, 9.882], [9.259, 9.205, 3.325]], "Si": [[0.872, 9.733, 8.311], [4.751, 0.19, 6.123], [0.217, 2.115, 5.285], [4.663, 9.894, 3.397], [9.072, 0.09, 6.958], [3.422, 5.809, 7.491], [4.888, 1.901, 9.388], [4.742, 4.479, 3.469], [2.027, 6.204, 1.031], [6.333, 0.244, 0.887], [9.135, 9.674, 1.791], [7.563, 2.124, 2.865], [0.619, 6.072, 3.667], [4.149, 3.83, 0.904], [2.355, 1.524, 7.3], [7.019, 6.533, 4.106], [2.325, 0.308, 4.509], [6.192, 4.402, 7.864], [3.535, 8.601, 7.986], [0.684, 4.038, 7.556], [3.123, 5.454, 4.752], [0.648, 9.612, 0.746], [8.736, 8.282, 8.16], [9.581, 6.205, 5.928], [9.936, 3.759, 2.924], [6.958, 2.122, 7.482], [6.49, 8.492, 1.52], [8.073, 3.836, 5.172]]}}, "structure_relaxed_by_dft": {"cubic_cell_side_angstrom": 10.648, "positions_angstrom": {"Al": [[7.233, 6.58, 9.953], [1.642, 8.011, 5.73], [9.764, 6.793, 0.307], [6.384, 8.969, 5.944], [7.178, 4.781, 1.598], [1.442, 4.658, 9.873], [5.732, 9.652, 8.868], [4.276, 7.608, 10.22], [2.085, 3.032, 3.107], [9.011, 10.452, 4.455], [2.658, 8.27, 2.444]], "N": [[5.588, 10.22, 4.762], [5.822, 0.516, 9.908], [3.146, 0.745, 5.988], [4.871, 9.409, 7.145], [1.558, 6.831, 2.566], [3.831, 7.01, 8.554], [7.315, 3.61, 6.687], [3.889, 3.364, 2.537], [9.82, 9.579, 7.969], [8.247, 5.569, 4.913], [5.381, 9.785, 1.85], [2.892, 6.508, 6.006], [9.677, 3.248, 4.58], [10.002, 0.717, 5.717], [1.921, 8.752, 7.415], [1.22, 2.742, 6.609], [0.187, 6.938, 5.06], [2.839, 4.796, 0.425], [6.011, 7.637, 0.109], [7.649, 9.7, 1.0], [6.108, 2.923, 8.746], [1.364, 1.661, 4.11], [0.701, 6.116, 10.63]], "O": [[6.857, 5.634, 8.604], [0.298, 3.621, 9.069], [4.136, 2.482, 0.035], [4.67, 4.774, 7.407], [8.524, 0.929, 3.211], [10.001, 5.385, 2.88], [4.193, 4.182, 5.001], [7.06, 7.477, 2.739], [1.284, 0.631, 8.121], [0.592, 3.263, 2.149], [3.162, 7.43, 0.87], [7.181, 8.841, 8.145], [6.341, 7.373, 5.268], [1.709, 9.441, 4.651], [3.965, 8.452, 3.522], [8.04, 9.855, 5.899], [10.072, 8.394, 1.069], [8.403, 3.454, 2.14], [3.598, 1.819, 8.328], [2.075, 4.929, 8.077], [1.703, 4.745, 4.156], [5.664, 4.49, 0.832], [5.849, 1.181, 6.793], [10.217, 4.965, 6.83], [8.21, 5.843, 0.665], [6.545, 1.669, 1.696], [8.902, 7.248, 6.951], [10.204, 0.108, 1.157], [3.972, 5.926, 3.418], [8.235, 1.184, 7.81], [3.491, 0.382, 3.36], [6.327, 5.139, 3.254], [4.01, 9.242, 9.467], [7.029, 2.906, 4.184], [8.813, 7.413, 9.539], [1.86, 9.618, 1.728], [1.049, 9.383, 9.876], [9.254, 9.195, 3.317]], "Si": [[0.869, 9.731, 8.307], [4.75, 0.194, 6.106], [0.217, 2.113, 5.276], [4.67, 9.896, 3.392], [9.072, 0.094, 6.954], [3.416, 5.81, 7.495], [4.885, 1.906, 9.389], [4.747, 4.467, 3.471], [2.026, 6.208, 1.033], [6.323, 0.237, 0.88], [9.124, 9.674, 1.782], [7.558, 2.114, 2.863], [0.614, 6.083, 3.668], [4.143, 3.827, 0.909], [2.359, 1.533, 7.29], [7.018, 6.525, 4.111], [2.321, 0.314, 4.495], [6.188, 4.401, 7.858], [3.529, 8.591, 7.974], [0.683, 4.028, 7.557], [3.132, 5.458, 4.756], [0.648, 9.609, 0.743], [8.722, 8.288, 8.162], [9.575, 6.201, 5.933], [9.935, 3.753, 2.922], [6.953, 2.125, 7.491], [6.479, 8.476, 1.518], [8.071, 3.832, 5.169]]}}, "run_times": ["melt and quench on the learned potential PET-MAD-S 1.6 (with VASP's single points, to correct its pressure), 6 runs (100 to 103 atoms): 5,505 to 6,876 s each on 4 vCPUs (AMD EPYC).", "r²SCAN+rVV10 relaxation in VASP, 6 runs (100 to 103 atoms): 153 to 367 s each on 16 vCPUs (AMD EPYC, Intel Xeon).", "r²SCAN response to a field in VASP, 4 runs (100 to 103 atoms): 836 to 1,394 s each on 16 vCPUs (AMD EPYC, Intel Xeon).", "r²SCAN+rVV10 force constants in VASP, 4 runs (100 to 103 atoms): 413 to 559 s each on 16 vCPUs (AMD EPYC, Intel Xeon).", "r²SCAN+rVV10 elastic constants in VASP, 6 runs (100 to 103 atoms): 532 to 1,038 s each on 16 vCPUs (AMD EPYC, Intel Xeon).", "HSE06 levels in VASP, 4 runs (100 to 103 atoms): 114 to 431 s each on 16 vCPUs (AMD EPYC, Intel Xeon).", "r²SCAN optical spectrum in VASP, 4 runs (100 to 103 atoms): 295 to 747 s each on 16 vCPUs (AMD EPYC, Intel Xeon)."]}